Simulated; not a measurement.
{"formula": "Zr3O3N2", "space_group": "Cmc2_1", "property": "orbital make-up of the electronic states", "method": {"name": "r²SCAN, with Löwdin's projections of the states", "program": "our DFT code", "known_error": "In our tests on 61 crystals, our DFT code and VASP agreed within 0.05 eV on a centre and 1 point on a share nine times in ten, but another choice of orbitals often changes a share by 10 to 60% of itself, and typically moves a centre by 0.1 eV, or by 0.3 for an early metal's d and 0.7 for a metal's p."}, "notes": ["Our DFT code projects the states on free atoms' orbitals, made orthogonal by Löwdin's method, and our own script averages over energy, so counts and shares are approximate.", "A shell's centre is the mean energy of the middle 80% of its filled states, over all its element's atoms, and its marks are the means around their 10% and 90% points. Its count includes its share of the bonds, so a formally empty shell has one too.", "What a shell has below the lowest energy that is counted, as in the 2s bands of N, O and F, is left out, so its count can be short.", "Energies are from the valence-band top, and states are counted down to −12 eV. A shell may have gaps between its marks, so its centre is a mean and needn't be a level. Weight in a distant band can pull a mark far out, and the centre too.", "The shares of the highest filled and the lowest empty state are means over any states that are degenerate with them. Those within 0.3 eV can differ, since a flatter band nearby can outweigh that state.", "The rest of the states lies in shells that aren't named, such as most elements' outer s, or in no orbital, as between the atoms. Most metals' empty p shells aren't projected on, so their neighbours' counts and shares take in part of that weight.", "The remaining notes are on the crystal's structure and ground state.", "The gap in r²SCAN is typically 20 to 30% too narrow, by our tests."], "structure": {"cell": {"a": 3.966, "b": 10.741, "c": 10.794}, "sites": [["Zr", "4a", 0, 0.1352, 0], ["Zr", "4a", 0, 0.1372, 0.3839], ["Zr", "4a", 0, 0.1841, 0.69], ["O", "4a", 0, 0.0433, 0.822], ["O", "4a", 0, 0.245, 0.1793], ["O", "4a", 0, 0.308, 0.5203], ["N", "4a", 0, 0.048, 0.5524], ["N", "4a", 0, 0.2924, 0.8636]], "relaxed_in": "r²SCAN", "starting_structure": "a calculated one from the Materials Project"}, "values": {"filled_shells": {"Zr 4d": {"electrons_per_atom": 1.9, "centre_eV": -3.3, "lower_mark_eV": -5.1, "upper_mark_eV": -0.9}, "O 2p": {"electrons_per_atom": 4.9, "centre_eV": -3.74, "lower_mark_eV": -5.1, "upper_mark_eV": -1.9}, "N 2p": {"electrons_per_atom": 4.2, "centre_eV": -1.4, "lower_mark_eV": -3.5, "upper_mark_eV": -0.3}}, "shares_within_0.3_eV_of_the_valence_band_top_percent": {"N 2p": 78, "Zr 4d": 9, "O 2p": 8, "the rest": 5}, "shares_within_0.3_eV_of_the_conduction_band_bottom_percent": {"Zr 4d": 92, "O 2p": 3, "N 2p": 2, "the rest": 3}, "shares_of_the_highest_filled_state_percent": {"N 2p": 81, "Zr 4d": 7, "O 2p": 7, "the rest": 5}, "shares_of_the_lowest_empty_state_percent": {"Zr 4d": 96, "O 2p": 2, "N 2p": 1, "the rest": 1}}, "ground_state": {"method": "r²SCAN", "program": "our DFT code", "energy_above_hull_meV_per_atom": 67, "magnetic_order": "none"}, "notes_on_the_results": {"notes": ["The remaining notes are on the crystal's structure and ground state.", "Another structure of this formula, one from the Materials Project in space group Cm, lies 64 meV per atom below the crystal."]}, "run_times": {"this_property": ["Our DFT code, r²SCAN single point with density of states (16 atoms, 147 k-points, 1,350-point k-mesh for the density of states): 55 s on 16 vCPUs (AMD EPYC)."]}}